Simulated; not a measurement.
{"formula": "CsRbNaBi", "space_group": "P6_3mc", "property": "orbital make-up of the electronic states", "method": {"name": "r²SCAN+rVV10, with Löwdin's projections of the states", "program": "our DFT code", "known_error": "In our tests on 61 crystals, our DFT code and VASP agreed within 0.05 eV on a centre and 1 point on a share nine times in ten, but another choice of orbitals often changes a share by 10 to 60% of itself, and typically moves a centre by 0.1 eV, or by 0.3 for an early metal's d and 0.7 for a metal's p."}, "notes": ["Our DFT code projects the states on free atoms' orbitals, made orthogonal by Löwdin's method, and our own script averages over energy, so counts and shares are approximate.", "A shell's centre is the mean energy of the middle 80% of its filled states, over all its element's atoms, and its marks are the means around their 10% and 90% points. Its count includes its share of the bonds, so a formally empty shell has one too.", "Energies are from the valence-band top, and states are counted down to −17 eV. A shell may have gaps between its marks, so its centre is a mean and needn't be a level. Weight in a distant band can pull a mark far out, and the centre too.", "The shares of the highest filled and the lowest empty state are means over any states that are degenerate with them. Those within 0.3 eV can differ, since a flatter band nearby can outweigh that state.", "The empty d shell of Cs isn't projected on, so the other atoms' shares take in part of that weight.", "These states are calculated without spin–orbit coupling, which would split Bi 6p, Cs 5p and Rb 4p, and could mix or swap the make-up of the band edges.", "The remaining notes are on the crystal's structure and ground state.", "Without spin–orbit coupling, the gap in r²SCAN+rVV10 of a compound of Pb, Bi or Po can be far wider than the real one, as it is in PbTe and Bi₂Te₃.", "With spin–orbit coupling a gap in r²SCAN+rVV10 is usually too narrow, so it needn't be nearer the real one than the gap without."], "caution": "Some of these results are doubtful; see the notes after them.", "values": {"filled_shells": {"Cs 5p": {"electrons_per_atom": 6.0, "centre_eV": -9.61, "lower_mark_eV": -9.8, "upper_mark_eV": -9.2}, "Rb 4p": {"electrons_per_atom": 6.0, "centre_eV": -12.36, "lower_mark_eV": -12.4, "upper_mark_eV": -12.3}, "Bi 6s": {"electrons_per_atom": 1.8, "centre_eV": -9.02, "lower_mark_eV": -9.8, "upper_mark_eV": -8.8}, "Bi 6p": {"electrons_per_atom": 4.7, "centre_eV": -0.44, "lower_mark_eV": -1.1, "upper_mark_eV": -0.1}}, "shares_within_0.3_eV_of_the_valence_band_top_percent": {"Bi 6p": 90, "the rest": 10}, "shares_within_0.3_eV_of_the_conduction_band_bottom_percent": {"Bi 6s": 16, "Bi 6p": 13, "the rest": 71}, "shares_of_the_highest_filled_state_percent": {"Bi 6p": 94, "the rest": 6}, "shares_of_the_lowest_empty_state_percent": {"Bi 6s": 19, "the rest": 81}}, "structure": {"cell": {"a": 5.825, "c": 12.158}, "sites": [["Cs", "2b", "1/3", "2/3", 0], ["Rb", "2b", "1/3", "2/3", 0.3278], ["Na", "2a", 0, 0, 0.1707], ["Bi", "2b", "1/3", "2/3", 0.6673]], "relaxed_in": "r²SCAN+rVV10", "starting_structure": "a calculated one from the Open Quantum Materials Database"}, "ground_state": {"method": "r²SCAN+rVV10", "program": "our DFT code", "energy_above_hull_meV_per_atom": 10, "magnetic_order": "none"}, "notes_on_the_results": {"notes": ["The highest energy at which Cs 5p holds most of the states is −9.54 eV, and the next band begins 0.40 eV above that. The highest energy at which Rb 4p holds most of the states is −12.29 eV, and the next band begins 2.35 eV above that.", "At the conduction-band bottom the band is so light that few k-points lie near it, so the shares within 0.3 eV of it may be off by 10 points.", "The rest of the states lies in shells that aren't named, such as most elements' outer s, or in no orbital, as between the atoms. At the conduction-band bottom it is so large that the named shells are a poor description. Most metals' empty p shells aren't projected on, so their neighbours' counts and shares take in part of that weight.", "The remaining notes are on the crystal's structure and ground state.", "Another structure of this formula, one from OQMD in space group P-3m1, lies 6 meV per atom below the crystal."]}, "run_times": {"this_property": ["Our DFT code, r²SCAN+rVV10 single point with density of states (8 atoms, 108 k-points, 605-point k-mesh for the density of states): 23 s on 16 vCPUs (Intel Xeon)."]}}